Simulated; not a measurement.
{"formula": "Zr2CoN", "space_group": "Cmcm", "property": "relaxed structure and formation energy", "method": {"name": "r²SCAN", "program": "dft", "known_error": "On magnetic metals in our tests, it missed measured formation enthalpies by 0.08 eV per atom and volumes by 2% on average. Its competing phases and elements may have used any of our builds. Put on one zero, their energies agreed within 0.13 meV per atom in nine of ten, but about one magnetic run in fifty ended in another state."}, "notes": ["A learned potential took the relaxation's first steps, and DFT finished it. No distortion of lower symmetry was looked for, except any that an order of spins or orbitals brings, so the crystal may be unstable against one.", "The hull is built from a list of measured and predicted phases of these elements, in the same method. Most of those were relaxed by a learned potential and then loosely by DFT, which in a few left the potential's cell as it was.", "In our tests the cohesive energies of 22 transition metals missed by 0.4 eV per atom on average, and a compound carries its elements' errors in proportion.", "The states at the Fermi level are averaged over about 0.1 eV.", "A label such as Zr1 counts that element's sites, in the structure's order.", "Our list of phases has no other structure of this formula, so none was compared.", "r²SCAN can give a metal moments that are too large, or that the real one lacks, and can choose the wrong order."], "values": {"formation_energy_eV_per_atom": -1.05, "energy_above_hull_meV_per_atom": 86, "cohesive_energy_eV_per_atom": 6.27, "band_gap_eV": 0.0, "states_at_fermi_level_per_eV_per_atom": 0.41, "unenhanced_sommerfeld_coefficient_mJ_per_K2_per_mol_of_atoms": 0.96, "density_g_per_cm3": 7.36, "volume_Å3_per_atom": 14.4, "magnetic_order": "antiferromagnetic", "kind_of_order_is_decided_in_this_method": true, "net_moment_μB_per_formula_unit": 0.0, "dimensions_of_bonding": 3, "is_polar": false, "nearest_neighbours_Å": {"Zr–N": 2.21, "Co–Co": 2.32}, "neighbours": {"Zr1": "1 N at 2.24 Å, 6 Co (4 at 2.55 and 2 at 3.04 Å) and 8 Zr (4 at 3.29, 2 at 3.35 and 2 at 3.38 Å)", "Zr2": "5 N (1 at 2.21 and 4 at 2.38 Å), 1 Co at 3.19 Å and 12 Zr at 3.23 to 3.38 Å", "Co": "2 Co at 2.32 Å and 7 Zr (4 at 2.55, 2 at 3.04 and 1 at 3.19 Å)", "N": "6 Zr (1 at 2.21, 1 at 2.24 and 4 at 2.38 Å) [NZr₆ octahedron]"}, "lowest_mixture_of_other_formulas": [{"formula": "ZrCo", "space_group": "Pm-3m", "share_of_atoms": 0.5, "formation_energy_eV_per_atom": -0.318, "structure_is_from": "the Materials Project"}, {"formula": "ZrN", "space_group": "P6_3/mmc", "share_of_atoms": 0.5, "formation_energy_eV_per_atom": -1.953, "structure_is_from": "our own calculations"}], "energy_above_that_mixture_meV_per_atom": 86}, "structure": {"cell": {"a": 3.381, "b": 20.344, "c": 3.349}, "sites": [["Zr", "4c", 0, 0.0845, 0.25], ["Zr", "4c", 0, 0.3035, 0.25], ["Co", "4c", 0, 0.4605, 0.25], ["N", "4c", 0, 0.1947, 0.25]], "relaxed_in": "r²SCAN", "before_relaxation": {"source": "a calculated one from the Alexandria database", "space_group": "Cmcm", "cell": {"a": 3.381, "b": 20.19, "c": 3.397}, "sites": [["Zr", "4c", 0, 0.0825, 0.25], ["Zr", "4c", 0, 0.3044, 0.25], ["Co", "4c", 0, 0.4592, 0.25], ["N", "4c", 0, 0.1938, 0.25]]}}, "notes_on_the_results": {"notes": ["Through its 1 N, Zr1 shares corners with 5 Zr (Zr–N–Zr 91 to 180°). Through its 5 N, Zr2 shares edges with 8 Zr, and corners with 9 Zr (Zr–N–Zr 91 to 180°). That count leaves out Co.", "The formation energy is relative to ω-Zr (lower in r²SCAN than its usual form), ferromagnetic fcc Co (lower in r²SCAN than its usual form) and N₂ molecules.", "The ZrN in the mixture lies 16 meV per atom below a measured form, which is in space group Fm-3m (COD 1538058)."]}, "run_times": {"relaxation_and_ground_state": ["The learned potential PET-OMat, first guess at the structure, which DFT may not use (8 atoms): 10 s on 4 vCPUs (AMD EPYC).", "r²SCAN single point, 4 runs (8 atoms): from 10 s (432 k-points, light settings) to 19 s (432 k-points, spin-polarised, light settings) on 4 vCPUs (AMD EPYC), summing to 57 s.", "r²SCAN single point, 7 runs (spin-polarised): from 14 s (8 atoms, 880 k-points) to 32 s (16 atoms, 440 k-points) on 16 vCPUs (AMD EPYC), summing to 2.2 min.", "r²SCAN relaxation, 4 runs (spin-polarised): from 21 s (16 atoms, 180 k-points, 5 steps) to 23 s (8 atoms, 810 k-points, 5 steps) on 16 vCPUs (AMD EPYC), summing to 88 s.", "r²SCAN single point (8 atoms, 432 k-points, spin-polarised, light settings): 5.2 min on 4 vCPUs (AMD EPYC).", "r²SCAN single point, 2 runs (16 atoms, 216 k-points, spin-polarised, light settings): 2.9 to 5.0 min each on 16 vCPUs (AMD EPYC).", "r²SCAN single point with band energies (16 atoms, 440 k-points, bands at 284 k-points, spin-polarised): 62 s on 16 vCPUs (AMD EPYC).", "Together these used 3.8 vCPU-hours."]}}